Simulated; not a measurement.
{"title": "Diffusion of Re through Ti₃SiC₂, by Si vacancies", "series": ["Guests in Ti₃SiC₂, on the Si site", "Re in conducting carbides, on a non-metal's site"], "method": "Plane-wave PAW DFT in our DFT code, in a neutral periodic cell of the ideal crystal, of fixed size, at 0 K, with no zero-point energy or spin–orbit coupling. The learned potential PET-OMat-S 1.0 proposed starting structures, and gives none of the values. r²SCAN relaxed them with quicker settings: a 2×2×2 k-mesh, a smearing of 0.2 eV, coarser grids, larger cores for a host's late metals, and plane waves that fade out around 390 eV. r²SCAN's energies are single points at those structures, on a 6×6×4 mesh (interpolated from a coarser one) with that cutoff at 450 eV and a search for lower electronic and magnetic states, and are extrapolated from a smearing of 0.1 eV to none. PBEsol, RPBE and optB86b-vdW gave single points on the coarse mesh, with spin only where r²SCAN has moments and with those structures stretched to each one's own lattice, and take r²SCAN's correction for the mesh.", "search": "The potential found 7 forms and tried 49 paths between them. r²SCAN then made 8 relaxations, screened the saddles that could matter by single points, and made 4 climbing-image elastic bands, from bent starts. No saddle's vibrations were calculated. The search allows one vacancy, within 6.1 Å of the guest, and at most one host atom on a wrong site, so it leaves out clusters of vacancies. This is diffusion through the perfect lattice, while in a real film grain boundaries are often much faster.", "definitions": "The migration barrier is the highest saddle of the lowest path found on which the guest can travel without end, over the defect's lowest form. The pair has to travel as a whole, so the vacancy must also get round the guest, or leave it and come back. A binding energy is positive where the two attract. The activation energies are the highest saddle over the lone guest on its site, with and without the cost of making the vacancy, and hold at low temperature while few guests are paired. But where a vacancy costs less than the binding energy, most guests on these sites are paired in equilibrium, so the one with equilibrium vacancies counts from the pair, and equals the migration barrier. Clusters aren't allowed for. A guest that prefers another sort of site has to pay that difference too. A removed host atom joins its own pure element (hexagonal close-packed Ti; diamond-cubic Si; diamond), so energies for different sites aren't for one equilibrium. A relaxation volume is by how much the defect would swell the crystal at a fixed shape (which the bulk modulus also assumes), and directions are on the conventional cell's three axes.", "known_errors": "Against measurements, the main method's activation energies with equilibrium vacancies, taken at a pure element's chemical potential or midway between the two and not at these records' narrower limits, were 51% off on average (2.25 eV, and at worst 101% too high, for Mo in MoSi₂) for 10 cases in TiC, ZrC, NbC, NiAl, MoSi₂, TiSi₂, CoSi₂ and TiN, and 9 were too high. That misses our mark for the values. The other functionals erred alike. The cell's size and the search's limits explain a part. The rest, which wasn't tested, is probably that real samples are off stoichiometry, and diffuse by clusters of defects or along boundaries. So diffusion in a real film may be many decades faster. The barrier wasn't checked apart from the other terms. In tests, a final mesh 1.6 times as dense moved 9 barriers by 0.01 eV on average (0.4% of their size, and 0.03 eV at most), and 21 vacancies' formation energies by 0.03 eV on average (1.4% of their size, and 0.13 eV at most). Cells of twice the size moved 14 barriers by 0.09 eV on average (3.0% of their size, and 0.39 eV at most), and 12 vacancies' formation energies by 0.07 eV on average (2.3% of their size, and 0.29 eV at most). VASP in our DFT code's place moved 7 barriers by 0.01 eV on average (0.3% of their size, and 0.02 eV at most), and 4 vacancies' formation energies by 0.01 eV on average (0.3% of their size, and 0.02 eV at most). The search can miss a lower path or form. Of 53 routes that a test searched again, twice as hard and with other potentials, 4 ended with a saddle or a resting form over 0.1 eV lower, and 2 with one that much higher, by up to 23% of the barrier. Binding energies are less sure in proportion. The denser mesh moved 7 of them by 0.03 eV on average (9% of their size, and 0.06 eV at most), and the larger cells moved 10 by 0.04 eV (10%, and 0.14 eV at most).", "host": {"name": "Ti₃SiC₂", "structure": "layered MAX phase", "space_group": "P6_3/mmc (194)", "r²SCAN lattice constants, Å": [3.067, 3.067, 17.681], "r²SCAN bulk modulus, GPa": 193, "supercell": "192 sites, at least 12.27 Å from their images", "formation energy, eV per atom": {"r²SCAN": -0.97, "PBEsol": -0.93, "RPBE": -0.86, "optB86b-vdW": -0.93}, "r²SCAN mean Bader charges, e": {"Ti": 1.63, "Si": -1.05, "C": -1.92}}, "values": {"migration barrier, eV": {"r²SCAN": 1.12, "PBEsol": 0.86, "RPBE": 0.95, "optB86b-vdW": 0.85}, "vacancy's formation energy, eV": {"against pure Si": {"r²SCAN": 2.04, "PBEsol": 2.48, "RPBE": 1.96, "optB86b-vdW": 2.3}}, "activation energy with equilibrium vacancies, eV": {"against pure Si": {"r²SCAN": 3.17, "PBEsol": 3.27, "RPBE": 2.9, "optB86b-vdW": 3.09}}, "binding energy of the lowest pair, eV": {"r²SCAN": -0.01, "PBEsol": 0.07, "RPBE": 0.01, "optB86b-vdW": 0.06}, "activation energy at a fixed concentration of vacancies, eV": {"r²SCAN": 1.13, "PBEsol": 0.79, "RPBE": 0.94, "optB86b-vdW": 0.79}, "r²SCAN binding energy of a pair 5.31 Å apart, eV": -0.01, "the path's highest hop that moves the guest": {"in which": "the guest moves 3.41 Å", "its top over the lowest pair, eV": {"r²SCAN": 1.12, "PBEsol": 0.86, "RPBE": 0.95, "optB86b-vdW": 0.85}}, "directions": "That barrier is for travel within the (0 0 1) plane or any equivalent. No way in all three dimensions was established. A vacancy that goes further than 6.1 Å from the guest wasn't tried, and might open more directions at that barrier.", "agreement": "r²SCAN, PBEsol, RPBE and optB86b-vdW put the migration barrier from 0.85 to 1.12 eV, a spread of 24% of r²SCAN's value."}, "rates": {"about": "Each is log₁₀ of a rate in s⁻¹, as ν exp(−E/kT) with that functional's energy. ν is 1.6 THz, the frequency in a sine-shaped well of the limiting hop's r²SCAN height, length and mass. That leaves out the entropy and the number of equivalent hops, which can add two or more decades, and an error of 0.1 eV is 0.75 decades at 400 °C.", "one pair's passages over the highest saddle": {"100 °C": {"r²SCAN": -3.0, "PBEsol": 0.6, "RPBE": -0.6, "optB86b-vdW": 0.7}, "400 °C": {"r²SCAN": 3.8, "PBEsol": 5.8, "RPBE": 5.1, "optB86b-vdW": 5.8}, "800 °C": {"r²SCAN": 6.9, "PBEsol": 8.2, "RPBE": 7.7, "optB86b-vdW": 8.2}}}, "the lowest form, in r²SCAN": {"form": "The guest is on a site of Si, 0.01 Å from its centre. Empty site: Si (5.3 Å from the guest).", "guest's nearest atoms' distances, Å": {"Ti": [2.74, 2.74, 2.75, 2.75, 2.75, 2.75], "Si": [2.75, 2.76, 2.76, 2.77, 2.77, 2.79]}, "guest's Bader charge, e": -1.21, "guest's Bader volume, Å³": 21.4, "guest's moment, μB": 0.0, "relaxation volume, Å³": 5.3, "atoms around the guest (x y z from it, Å)": "Ti 1.49 0.87 -2.13; Ti 1.49 0.87 2.13; Ti 0.00 -1.73 2.13; Ti 0.00 -1.73 -2.13; Ti -1.51 0.87 2.13; Ti -1.51 0.87 -2.13; Si 1.40 -2.37 0.00; Si -2.76 -0.09 0.00; Si -1.46 -2.34 0.00; Si 2.77 -0.04 0.00; Si -1.36 2.41 0.00; Si 1.36 2.44 0.00"}, "the highest saddle, in r²SCAN": {"on a hop in which": "the guest moves 3.41 Å", "guest's nearest atoms' distances, Å": {"Ti": [2.42, 2.42, 2.93, 2.93, 2.94, 2.94], "Si": [2.51, 2.6]}, "guest's Bader charge, e": -1.44, "guest's Bader volume, Å³": 28.9, "guest's moment, μB": 0.0, "relaxation volume, Å³": 1.4, "atoms around the guest (x y z from it, Å)": "Ti -0.98 -0.57 -2.14; Ti -0.98 -0.57 2.14; Si 2.18 1.25 0.00; Si -2.26 -1.30 0.00; Ti 0.58 2.06 -2.00; Ti 0.58 2.06 2.00; Ti 2.08 -0.54 -2.00; Ti 2.08 -0.54 2.00; C 0.58 0.33 -3.17; C 0.58 0.33 3.18"}, "path": {"about": "Energies here are r²SCAN's with the quicker settings, over form A, which is the lowest with the final ones. These hops can be repeated without end, and each round advances the guest by 2.66 Å along [1 2 0] on average.", "forms": {"A": {"energy, eV": 0.0, "form": "The guest is on a site of Si, 0.01 Å from its centre. Empty site: Si (5.3 Å from the guest)."}, "B": {"energy, eV": -0.04, "form": "The guest is on a site of Si, 0.17 Å from its centre. Empty site: Si (3.2 Å from the guest)."}}, "hops": [{"from": "B", "to": "B", "in which": "the guest moves 3.41 Å", "top, eV": 1.04}, {"from": "B", "to": "B", "in which": "an atom of Si moves 2.86 Å", "top, eV": 0.77}, {"from": "B", "to": "B", "in which": "an atom of Si moves 2.33 Å", "top, eV": 0.16}]}, "run_times": ["r²SCAN relaxation of the perfect supercell, in our DFT code (192 atoms): 189 s on 16 vCPUs (AMD EPYC).", "r²SCAN single points at the full cutoff, on the fine mesh with a search for lower electronic states, and on the coarse mesh, in our DFT code, 2 runs (191 to 192 atoms): 899 to 1,471 s each on 32 vCPUs (AMD EPYC).", "single points in PBEsol, RPBE, optB86b-vdW, in our DFT code, 2 runs (191 to 192 atoms): 313 to 445 s each on 8 vCPUs (AMD EPYC, Intel Xeon).", "relaxations of a reference crystal or molecule in each functional, in our DFT code, 10 runs (2 to 12 atoms): 5 to 29 s each on 8 vCPUs (AMD EPYC).", "a search for forms and paths with the learned potential PET-OMat-S 1.0, which only proposes structures (191 atoms): 690 s on 8 vCPUs (Intel Xeon).", "a stretch of the search for the lowest path, which is many r²SCAN relaxations and elastic bands, in our DFT code (191 atoms): 193 s on one H100.", "r²SCAN single points at the full cutoff, on the fine mesh with a search for lower electronic states, and on the coarse mesh, in our DFT code, 5 runs (191 to 192 atoms): 58 to 79 s each on one H100.", "single points in PBEsol, RPBE, optB86b-vdW, in our DFT code, 2 runs (191 to 192 atoms): 14 to 39 s each on one H100.", "a search for single sites' forms with the learned potential PET-OMat-S 1.0, which only proposes structures, 2 runs (191 to 192 atoms): 114 to 1,335 s each on 4 vCPUs (AMD EPYC, Intel Xeon).", "r²SCAN relaxations of one site, in our DFT code, 2 runs (191 to 192 atoms): 210 to 1,011 s each on 8 vCPUs (AMD EPYC, AMD EPYC 9755)."]}